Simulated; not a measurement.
{"formula": "Mn3Si2Te6", "space_group": "P-31c", "property": "infrared spectrum", "method": {"name": "r²SCAN+rVV10, from the harmonic vibrations at Γ and the Born charges, with those charges from Berry phases, and with the electronic permittivity in HSE06", "program": "dft", "known_error": "In our tests of r²SCAN on 200 measured infrared and Raman lines of 41 crystals, half of the frequencies were within 1.6% and nine in ten within 7%, soft ones worst, but no intensity was compared with a measurement; none of those tests was on a magnet."}, "notes": ["In our tests HSE06's electronic permittivity was 5% below the measured one in MnO, and 7 to 25% below PBEsol+U's in four oxides.", "By symmetry, the optical modes are 5A1g + 11Eg, seen in Raman spectra alone; 5A2u + 10Eu, seen in infrared spectra alone; and 5A1u + 6A2g, seen in neither.", "Only a few kinds of bond are examined in naming a mode's motion, so it may also stretch others.", "The lines are at their harmonic, transverse frequencies. Stability away from Γ wasn't calculated. Intensities are areas, averaged over directions and for a mole of the formula as it's written. A relative one has the largest as 100, and is null where symmetry forbids the line. Brackets give the direction of the field that is absorbed. Only the main shares of the kinetic energy are given.", "The values leave out spin–orbit coupling.", "The remaining notes are on the crystal's structure and ground state.", "Without a U, the gap in r²SCAN+rVV10 of a compound with moments on an open d shell can be several times too narrow.", "With spin–orbit coupling a gap in r²SCAN+rVV10 is usually too narrow, so it needn't be nearer the real one than the gap without.", "r²SCAN+rVV10 can choose the wrong magnetic order, or give one to a crystal that really has none."], "caution": "The crystal's structure or ground state is in some doubt; see the notes after the results.", "structure": {"cell": {"a": 7.026, "c": 14.075}, "sites": [["Mn", "2c", "1/3", "2/3", 0.25], ["Mn", "4f", "1/3", "2/3", 0.0018], ["Si", "4e", 0, 0, 0.0824], ["Te", "12i", 0.0024, 0.347, 0.6281]], "relaxed_in": "r²SCAN+rVV10", "starting_structure": "a calculated one from the Open Quantum Materials Database"}, "values": {"infrared_active_lines": 15, "strongest_line_cm-1": 355, "its_intensity_km_per_mol": 944, "total_intensity_km_per_mol": 2583, "highest_polar_longitudinal_frequency_cm-1": 367, "lines": [{"frequency_cm-1": 34, "symmetry": "Eu (⊥ c)", "relative_intensity": 0, "raman_active": false, "kinetic_energy": "Te 78%, Mn 17%", "motion": "shifts Si₂Te₆ groups"}, {"frequency_cm-1": 48, "symmetry": "A2g", "relative_intensity": null, "raman_active": false, "kinetic_energy": "Te 73%, Mn 27%", "motion": "turns Si₂Te₆ groups"}, {"frequency_cm-1": 53, "symmetry": "A1u", "relative_intensity": null, "raman_active": false, "kinetic_energy": "Te 83%, Mn 15%", "motion": "shifts Si₂Te₆ groups"}, {"frequency_cm-1": 56, "symmetry": "Eg", "relative_intensity": null, "raman_active": true, "kinetic_energy": "Te 86%", "motion": "turns Si₂Te₆ groups"}, {"frequency_cm-1": 62, "symmetry": "Eg", "relative_intensity": null, "raman_active": true, "kinetic_energy": "Te 83%, Mn 16%", "motion": "turns Si₂Te₆ groups"}, {"frequency_cm-1": 62, "symmetry": "Eu (⊥ c)", "relative_intensity": 0, "raman_active": false, "kinetic_energy": "Te 80%, Mn 19%", "motion": "bends Si₂Te₆ groups"}, {"frequency_cm-1": 65, "symmetry": "Eg", "relative_intensity": null, "raman_active": true, "kinetic_energy": "Te 67%, Mn 32%", "motion": "bends Si₂Te₆ groups"}, {"frequency_cm-1": 65, "symmetry": "A1g", "relative_intensity": null, "raman_active": true, "kinetic_energy": "Te 70%, Mn 30%", "motion": "turns Si₂Te₆ groups"}, {"frequency_cm-1": 76, "symmetry": "A2u (∥ c)", "relative_intensity": 3, "raman_active": false, "kinetic_energy": "Te 70%, Mn 24%", "motion": "bends Si₂Te₆ groups"}, {"frequency_cm-1": 77, "symmetry": "Eu (⊥ c)", "relative_intensity": 0, "raman_active": false, "kinetic_energy": "Te 92%", "motion": "bends Si₂Te₆ groups"}, {"frequency_cm-1": 87, "symmetry": "Eg", "relative_intensity": null, "raman_active": true, "kinetic_energy": "Te 86%", "motion": "bends Si₂Te₆ groups"}, {"frequency_cm-1": 90, "symmetry": "A2u (∥ c)", "relative_intensity": 4, "raman_active": false, "kinetic_energy": "Te 59%, Si 22%, Mn 19%", "motion": "bends Si₂Te₆ groups"}, {"frequency_cm-1": 92, "symmetry": "Eu (⊥ c)", "relative_intensity": 1, "raman_active": false, "kinetic_energy": "Te 66%, Mn 33%", "motion": "bends Si₂Te₆ groups"}, {"frequency_cm-1": 92, "symmetry": "A2g", "relative_intensity": null, "raman_active": false, "kinetic_energy": "Te 88%", "motion": "bends Si₂Te₆ groups"}, {"frequency_cm-1": 97, "symmetry": "Eg", "relative_intensity": null, "raman_active": true, "kinetic_energy": "Te 69%, Mn 24%", "motion": "bends Si₂Te₆ groups"}, {"frequency_cm-1": 101, "symmetry": "A1u", "relative_intensity": null, "raman_active": false, "kinetic_energy": "Te 60%, Si 26%", "motion": "bends Si₂Te₆ groups"}, {"frequency_cm-1": 105, "symmetry": "Eu (⊥ c)", "relative_intensity": 7, "raman_active": false, "kinetic_energy": "Te 78%, Mn 18%", "motion": "bends Si₂Te₆ groups"}, {"frequency_cm-1": 108, "symmetry": "A1u", "relative_intensity": null, "raman_active": false, "kinetic_energy": "Te 93%", "motion": "bends Si₂Te₆ groups"}, {"frequency_cm-1": 110, "symmetry": "A1g", "relative_intensity": null, "raman_active": true, "kinetic_energy": "Te 88%", "motion": "bends Si₂Te₆ groups"}, {"frequency_cm-1": 114, "symmetry": "Eg", "relative_intensity": null, "raman_active": true, "kinetic_energy": "Te 87%", "motion": "bends Si₂Te₆ groups"}, {"frequency_cm-1": 119, "symmetry": "Eu (⊥ c)", "relative_intensity": 27, "raman_active": false, "kinetic_energy": "Mn 77%, Te 22%", "motion": "stretches Mn–Te"}, {"frequency_cm-1": 122, "symmetry": "A2g", "relative_intensity": null, "raman_active": false, "kinetic_energy": "Mn 80%, Te 20%", "motion": "stretches Mn–Te"}, {"frequency_cm-1": 130, "symmetry": "Eu (⊥ c)", "relative_intensity": 4, "raman_active": false, "kinetic_energy": "Mn 61%, Te 39%", "motion": "stretches Mn–Te"}, {"frequency_cm-1": 135, "symmetry": "A2u (∥ c)", "relative_intensity": 39, "raman_active": false, "kinetic_energy": "Mn 61%, Te 38%", "motion": "stretches Mn–Te"}, {"frequency_cm-1": 136, "symmetry": "Eg", "relative_intensity": null, "raman_active": true, "kinetic_energy": "Mn 73%, Te 27%", "motion": "stretches Mn–Te"}, {"frequency_cm-1": 137, "symmetry": "A1g", "relative_intensity": null, "raman_active": true, "kinetic_energy": "Mn 59%, Te 41%", "motion": "stretches Mn–Te"}, {"frequency_cm-1": 142, "symmetry": "A2g", "relative_intensity": null, "raman_active": false, "kinetic_energy": "Te 77%, Mn 22%", "motion": "stretches Si–Te symmetrically"}, {"frequency_cm-1": 144, "symmetry": "Eg", "relative_intensity": null, "raman_active": true, "kinetic_energy": "Mn 74%, Te 26%", "motion": "stretches Mn–Te"}, {"frequency_cm-1": 144, "symmetry": "Eu (⊥ c)", "relative_intensity": 70, "raman_active": false, "kinetic_energy": "Mn 56%, Te 43%", "motion": "stretches Mn–Te"}, {"frequency_cm-1": 147, "symmetry": "Eg", "relative_intensity": null, "raman_active": true, "kinetic_energy": "Te 50%, Mn 49%", "motion": "stretches Mn–Te"}, {"frequency_cm-1": 152, "symmetry": "A1g", "relative_intensity": null, "raman_active": true, "kinetic_energy": "Te 99%", "motion": "stretches Si–Te symmetrically"}, {"frequency_cm-1": 167, "symmetry": "A2g", "relative_intensity": null, "raman_active": false, "kinetic_energy": "Mn 59%, Te 41%", "motion": "stretches Mn–Te"}, {"frequency_cm-1": 169, "symmetry": "A1u", "relative_intensity": null, "raman_active": false, "kinetic_energy": "Mn 59%, Te 38%", "motion": "stretches Mn–Te"}, {"frequency_cm-1": 169, "symmetry": "A2u (∥ c)", "relative_intensity": 0, "raman_active": false, "kinetic_energy": "Mn 70%, Te 29%", "motion": "stretches Mn–Te"}, {"frequency_cm-1": 222, "symmetry": "A2u (∥ c)", "relative_intensity": 10, "raman_active": false, "kinetic_energy": "Si 65%, Te 27%", "motion": "stretches Si–Te symmetrically"}, {"frequency_cm-1": 229, "symmetry": "A1u", "relative_intensity": null, "raman_active": false, "kinetic_energy": "Si 63%, Te 26%", "motion": "stretches Si–Te symmetrically"}, {"frequency_cm-1": 355, "symmetry": "Eu (⊥ c)", "relative_intensity": 100, "raman_active": false, "kinetic_energy": "Si 88%", "motion": "stretches Si–Te antisymmetrically"}, {"frequency_cm-1": 355, "symmetry": "Eu (⊥ c)", "relative_intensity": 8, "raman_active": false, "kinetic_energy": "Si 87%", "motion": "stretches Si–Te antisymmetrically"}, {"frequency_cm-1": 358, "symmetry": "Eg", "relative_intensity": null, "raman_active": true, "kinetic_energy": "Si 90%", "motion": "stretches Si–Te antisymmetrically"}, {"frequency_cm-1": 361, "symmetry": "Eg", "relative_intensity": null, "raman_active": true, "kinetic_energy": "Si 90%", "motion": "stretches Si–Te antisymmetrically"}, {"frequency_cm-1": 478, "symmetry": "A2g", "relative_intensity": null, "raman_active": false, "kinetic_energy": "Si 99%", "motion": "stretches Si–Si"}, {"frequency_cm-1": 481, "symmetry": "A1g", "relative_intensity": null, "raman_active": true, "kinetic_energy": "Si 99%", "motion": "stretches Si–Si"}]}, "ground_state": {"method": "r²SCAN+rVV10", "program": "dft", "energy_above_hull_meV_per_atom": 3, "magnetic_order": "ferrimagnetic"}, "notes_on_the_results": {"notes": ["The Born charges, as means over directions and each element's atoms, are 2.64 for Mn, 1.79 for Si and −1.92 for Te. A line's dipole needn't follow from the mean Born charges, since their principal values run from 1.97 to 3.81 for Mn, from 0.51 to 2.43 for Si and from −2.67 to −1.19 for Te.", "The remaining notes are on the crystal's structure and ground state.", "In rougher runs, whose k-points may differ, another magnetic order lies only 3.4 meV per Mn above the one that is given, and has a gap in r²SCAN+rVV10 that is about 0.4 eV wider.", "The ground state's band edges weren't searched for again with spin–orbit coupling, so its gap with that may be too wide."]}, "run_times": {"this_property": ["r²SCAN+rVV10 finite-difference Γ-point phonons with their ground state (22 atoms, 48 k-points, spin-polarised): 16 min on 16 vCPUs (AMD EPYC).", "r²SCAN+rVV10 single point with Berry-phase polarisation, 12 runs (22 atoms, 108 k-points, spin-polarised): 3.7 to 13 min each on 16 vCPUs (AMD EPYC), summing to 2.2 h.", "HSE06 single point (22 atoms, 18 k-points, spin-polarised): 84 s on 16 vCPUs (AMD EPYC).", "HSE06 DFPT permittivity and Born charges with their ground state (22 atoms, 18 k-points, further k-points of its own for the field's response, spin-polarised): 69 min on 32 vCPUs (AMD EPYC).", "Together these used 76 vCPU-hours."]}}